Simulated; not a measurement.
{"series": "Ca on Ge's site in different crystals, at a charge of −2, as a scatterer of heat", "what_changes": "the host, in order of its own conductivity", "about": "These values are gathered from the members' own records, and the series may have further members that aren't given here. A pair of members is compared in the methods that have both. The methods disagree on it if two put it in opposite orders, each by more than any stated margin, and it's otherwise too close to tell if one is within that margin. Signs are counted likewise. A percentage is null where the mean size is within the margin. Agreement between methods doesn't show that they're right.", "quantities": [{"quantity": "the thermal resistivity that 1e20 defects per cm³ add at 300 K, in m K/kW", "methods_and_checks": ["Each value is from VASP's force constants in that method, our T-matrix for one defect, and phono3py's Boltzmann equation, with our own sum over the three lowest branches. HSE06 and PBEsol take part of their force constants from r²SCAN, so the three aren't independent. Scattering by free carriers is left out, and for dopants that give them the measured added resistivity is typically four times r²SCAN's. For other impurities r²SCAN's is typically off by a factor of 1.6, either way. Both missed our pass mark of 1.5. Defects nearly always lower the conductivity, so the tally of signs says little here."], "members": [{"member": "Ge", "note": "In r²SCAN the guest has moved 1.1 Å off the site of the Ge that it replaces, so it isn't a plain substitution, and is more like an interstitial beside a vacancy.", "r²SCAN": 27.1}, {"member": "ordered SiGe", "note": "It's rough in r²SCAN, for a reason that its own record gives. In r²SCAN the guest has moved 1.0 Å off the site of the Ge that it replaces, so it isn't a plain substitution.", "r²SCAN": 24.4, "HSE06": 21.1}]}, {"quantity": "the fall in the conductivity, as a mean over directions, at 300 K with 1e20 defects per cm³, in per cent", "methods_and_checks": ["Each value is from VASP's force constants in that method, our T-matrix for one defect, and phono3py's Boltzmann equation, with our own sum over the three lowest branches. HSE06 and PBEsol take part of their force constants from r²SCAN, so the three aren't independent. Scattering by free carriers is left out, and for dopants that give them the measured added resistivity is typically four times r²SCAN's. For other impurities r²SCAN's is typically off by a factor of 1.6, either way. Both missed our pass mark of 1.5. Defects nearly always lower the conductivity, so the tally of signs says little here."], "members": [{"member": "Ge", "note": "In r²SCAN the guest has moved 1.1 Å off the site of the Ge that it replaces, so it isn't a plain substitution, and is more like an interstitial beside a vacancy.", "r²SCAN": 61.1}, {"member": "ordered SiGe", "note": "It's rough in r²SCAN, for a reason that its own record gives. In r²SCAN the guest has moved 1.0 Å off the site of the Ge that it replaces, so it isn't a plain substitution.", "r²SCAN": 75.7, "HSE06": 73.8}]}, {"quantity": "the guest's mean stiffness against being moved alone, as a change in per cent from that of the atom that it replaces", "methods_and_checks": ["Each value is from VASP's force constants in that method, our T-matrix for one defect, and phono3py's Boltzmann equation, with our own sum over the three lowest branches. HSE06 and PBEsol take part of their force constants from r²SCAN, so the three aren't independent. Scattering by free carriers is left out, and for dopants that give them the measured added resistivity is typically four times r²SCAN's. For other impurities r²SCAN's is typically off by a factor of 1.6, either way. Both missed our pass mark of 1.5."], "members": [{"member": "Ge", "note": "In r²SCAN the guest has moved 1.1 Å off the site of the Ge that it replaces, so it isn't a plain substitution, and is more like an interstitial beside a vacancy.", "r²SCAN": -53.0}, {"member": "ordered SiGe", "note": "It's rough in r²SCAN, for a reason that its own record gives. In r²SCAN the guest has moved 1.0 Å off the site of the Ge that it replaces, so it isn't a plain substitution.", "r²SCAN": -53.0, "HSE06": -53.0}]}]}